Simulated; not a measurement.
{"subject": "Segregation of Cl in place of Ru to the Σ3 (112)[1-10] symmetric tilt boundary of RuAl (CsCl type)", "series": ["Guests in place of Ru at the Σ3 (112)[1-10] symmetric tilt boundary of RuAl (CsCl type), in which the guest changes", "Cl in place of Ru at the grain boundaries of RuAl (CsCl type), in which the boundary changes"], "method": "Plane-wave PAW r²SCAN, at a cutoff of 450 eV, with no spin–orbit coupling, zero-point energy or entropy. The periodic cell has 176 sites and one guest for every 0.87 nm² of the boundary, 9.9 Å from its images. Its size is fixed, and its second boundary, whose atoms are held, is 13.5 Å away. The learned potential PET-MAD proposed forms at the boundary from 30 starts. r²SCAN relaxed 5 of those forms, mostly the likeliest to be lowest. The perfect crystal, in a cell of 128 sites, was searched likewise. Throughout, the perfect crystal included, the guest replaces one Ru atom. It may prefer another sort of site, which isn't compared here. A guest beside a vacancy wasn't tried, and a large one may lie lower there. Relaxations ran to 0.015 eV/Å, looser than the program's default, on 4 k-points with a Gaussian smearing of 0.25 eV. Each energy is a single point on 24 k-points, at a smearing of 0.15 eV, with a search for lower electronic states, extrapolated to no smearing. In those the program solves a few k-points and interpolates to the rest, which isn't its default, and the search's trials take a coarser mesh. The other cells' meshes are about as dense. The other methods are such single points on r²SCAN's lowest structures, scaled to their own volume of RuAl: PBEsol (390 eV, lengths × 0.9975) and RPBE (390 eV, lengths × 1.0131). Neighbours are an element's atoms up to 1.25 times as far as its nearest. A segregation energy is a form's energy less that of the guest's lowest form in the perfect crystal, so a negative one means that the boundary binds it. Whether the guest would dissolve or precipitate isn't tested.", "known_errors": "In our tests on 6 cases in conducting compounds, twice the area moved the lowest segregation energy by 0.03 eV on average (3% of the mean size, and at most 0.05 eV), and the change in the work of separation by 0.02 eV on average (2% of the mean size, and at most 0.03 eV). Harder searches on other potentials found a form over 0.05 eV lower, in the bulk or at the boundary, in 1 of 20 random cases, and on the faces in 1 of 20. The wider cells were of NiAl, RuAl and TiN, the searches were in those, ZrN and TaN, and neither had a silicide or an antisite.", "lab_check": "Too few measurements could be compared to pass or fail our segregation energies in conducting compounds. Against the only one, a loosely measured free energy in NiAl, r²SCAN bound the guest too strongly, by 438% of the measured size.", "clean_boundary": {"method": "r²SCAN", "crystal": "CsCl type", "sigma": 3, "disorientation_deg": 60.0, "energy_J_m2": 0.633, "excess_volume_A": 0.14, "work_of_separation_J_m2": 4.86, "roomiest_hole_radius_A": 1.87, "roomiest_hole_radius_in_the_bulk_A": 1.67, "repeat_in_coincidence_cells": 1, "found_by": "A search of 1,492 trials on interatomic potentials, ranked by the learned PET-MAD, varied the grains' slide, the boundary's number of atoms and its repeat, at the crystal's composition. r²SCAN relaxed the lowest candidates, and this is the lowest of those that ended soundly, or the simplest that ties with it."}, "doubts": ["Some of these results are doubtful; see the notes after them."], "in_the_perfect_crystal": [{"form": "in place of Ru", "r²SCAN": {"site_without_the_guest": {"neighbours": "8 Al at a mean 2.58 Å and 6 Ru at a mean 2.98 Å", "Voronoi_volume_A3": 13.3}, "guest_off_that_site_A": 0.55, "guest_to_neighbours_A": {"Al": [2.36, 2.66, 2.66, 2.68, 2.94], "Ru": [2.63, 2.65, 2.65]}, "guest_Voronoi_volume_A3": 14.9, "largest_move_of_the_host_A": 0.32, "guest_Bader_charge_e": -0.89}}], "at_the_boundary": [{"form": "in place of Ru, 1.3 Å from the plane", "such_places_per_nm2": 9.18, "r²SCAN": {"site_without_the_guest": {"neighbours": "6 Ru at a mean 2.89 Å and 7 Al at a mean 2.62 Å", "Voronoi_volume_A3": 13.6}, "guest_off_that_site_A": 0.47, "guest_to_neighbours_A": {"Ru": [2.41, 2.68, 2.68], "Al": [2.43, 2.68, 2.68, 2.77, 2.96, 2.97, 2.97]}, "guest_Voronoi_volume_A3": 14.9, "largest_move_of_the_host_A": 0.29, "guest_Bader_charge_e": -0.86, "segregation_energy_eV": -0.88}}, {"form": "in place of Ru, on the plane (the roomiest site)", "such_places_per_nm2": 4.59, "r²SCAN": {"site_without_the_guest": {"neighbours": "8 Al at a mean 2.64 Å and 6 Ru at a mean 2.98 Å", "Voronoi_volume_A3": 14.0}, "guest_off_that_site_A": 0.72, "guest_to_neighbours_A": {"Ru": [2.42, 2.42], "Al": [2.46, 2.46, 2.62, 2.8, 2.8, 2.94]}, "guest_Voronoi_volume_A3": 15.2, "largest_move_of_the_host_A": 0.2, "guest_Bader_charge_e": -0.94, "segregation_energy_eV": -0.69}}, {"form": "in place of Ru, 2.8 Å from the plane (the tightest site)", "such_places_per_nm2": 9.18, "r²SCAN": {"site_without_the_guest": {"neighbours": "8 Al at a mean 2.58 Å and 6 Ru at a mean 3.01 Å", "Voronoi_volume_A3": 13.3}, "guest_off_that_site_A": 0.64, "guest_to_neighbours_A": {"Al": [2.32, 2.63, 2.64, 2.67], "Ru": [2.55, 2.6, 2.61]}, "guest_Voronoi_volume_A3": 14.6, "largest_move_of_the_host_A": 0.36, "guest_Bader_charge_e": -0.91, "segregation_energy_eV": 0.24}}], "lowest_form": {"segregation_energy_eV": {"r²SCAN": -0.88, "PBEsol": -0.92, "RPBE": -0.83}, "agreement": "The methods agree on the sign. In r²SCAN, PBEsol and RPBE the boundary binds the guest. They span 0.09 eV, or 10% of the largest."}, "cohesion": {"method": "The cell is parted at the weakest cut that was found for the clean boundary (others may be as weak) by 13 Å of vacuum, with a dipole correction, and relaxed. The change in the work of separation is the guest's energy on the faces less that in its lowest form at the boundary (Rice and Wang's measure), so a positive one strengthens it and a negative one embrittles it. This is ideal brittle parting, with no plasticity, and it matters only as far as the guest gathers there. r²SCAN relaxed 4 of the potential's forms on the faces.", "lab_check": "Too few measurements could be compared to pass or fail our changes to cohesion in conducting compounds. r²SCAN had the right sign for 0 of 2 guests that mechanical tests find to strengthen NiAl's boundaries, or for 2 of 2 with the guest left where the cut finds it. No other compound was checked.", "doubts": ["Some of these results are doubtful; see the notes after them."], "with_the_guest_in_its_lowest_form_on_or_just_under_either_face": {"form": "2.0 Å beyond the outermost plane of a face that ends in Al and Ru, with one Ru site left empty on the other face", "r²SCAN": {"site_without_the_guest": {"neighbours": "5 Al at a mean 2.57 Å and 3 Ru at a mean 2.85 Å"}, "guest_to_neighbours_A": {"Al": [2.29], "Ru": [2.39]}, "largest_move_of_the_host_A": 0.33, "guest_Bader_charge_e": -0.72, "change_in_work_function_eV": 0.22, "segregation_energy_eV": -5.78}, "change_in_work_of_separation_eV_per_guest": {"r²SCAN": -4.9, "PBEsol": -4.61, "RPBE": -4.66}, "at_this_coverage": {"r²SCAN": {"J_m2": -0.9, "percent_of_the_clean_work": -18.5}}, "agreement": "The methods agree on the sign. In r²SCAN, PBEsol and RPBE it lowers the work of separation of the boundary. They span 0.29 eV, or 6% of the largest."}, "with_the_guest_left_where_that_cut_finds_it": "the same form", "notes_on_the_results": {"doubts": ["In r²SCAN, on the faces, the cell without the guest is magnetic, which may be an artefact."]}}, "structure": {"about": "The lowest form at the boundary, relaxed in r²SCAN, in Å, from the guest outwards. The boundary is normal to z.", "cell": [[8.437, 5.167, 0.0], [-8.437, 5.167, 0.0], [0.0, 0.0, 27.069]], "atoms": "Cl 0.00 0.00 0.00; Ru 0.00 0.51 2.36; Al 0.00 -2.43 -0.13; Al -2.27 -0.53 1.31; Al 2.27 -0.53 1.31; Ru -2.04 -1.23 -1.22; Ru 2.05 -1.23 -1.22; Al 0.00 -0.48 -2.73; Al -2.22 1.39 -1.38; Al 2.22 1.40 -1.39; Al 0.00 2.97 -0.16; Ru 2.18 2.11 1.20; Ru -2.18 2.11 1.21; Al 0.00 -2.11 2.59; Ru 0.00 2.15 -2.56; Ru -2.11 -3.07 1.21; Ru 2.11 -3.07 1.21; Ru 0.00 -3.02 -2.54; Al 0.00 3.06 2.54; Ru -4.20 0.51 -0.05; Ru 4.20 0.51 -0.05; Ru -2.10 0.47 -3.73; Ru 2.11 0.47 -3.73; Ru -2.12 -1.27 3.69; Ru 2.13 -1.27 3.69; Al -2.10 1.32 3.71; Al 2.10 1.32 3.71; Al 2.11 -3.85 -1.31; Al -2.10 -3.85 -1.31; Al -4.18 -2.09 -0.17; Al 4.19 -2.09 -0.17; Al -2.08 -2.11 -3.74; Al 2.09 -2.11 -3.74; Ru 0.00 -4.84 -0.06; Al 0.00 -0.41 4.87; Al -4.20 -0.40 -2.53; Al 4.21 -0.40 -2.53; Ru 4.26 0.47 2.53; Ru -4.26 0.47 2.53; Al 0.00 1.27 -5.00; Ru 0.00 -1.32 -5.04; Al -2.13 3.05 -3.73; Al 2.14 3.05 -3.73; Ru 0.00 -4.68 2.46; Ru 0.00 2.14 4.91; Al 0.00 4.72 -2.56; Al -4.23 -2.14 2.58; Al 4.24 -2.14 2.58; Ru -4.28 2.20 -2.55; Ru 4.28 2.20 -2.55; Al -2.09 -3.83 3.74; Al 2.09 -3.84 3.74; Ru 0.00 -3.01 4.96; Ru 0.00 3.85 -4.97; Al 0.00 -3.91 -4.98; Al 6.30 -0.50 1.21; Al -6.30 -0.50 1.21; Ru -2.10 0.43 6.14; Ru 2.11 0.43 6.14; Al -4.22 -0.45 4.97; Al 4.23 -0.44 4.97; Al 2.12 -0.40 -6.18; Al -2.12 -0.40 -6.18; Ru -6.33 -1.26 -1.25; Ru 6.33 -1.26 -1.25; Ru -4.21 -1.28 -4.97; Ru 4.21 -1.28 -4.97; Al -4.22 1.30 -4.98; Al 4.22 1.30 -4.97; Al -2.12 -2.14 6.14; Al 2.12 -2.14 6.14; Al 0.00 4.73 4.94; Ru -4.21 2.15 4.95; Ru 4.21 2.15 4.95; Ru -2.11 2.18 -6.18; Ru 2.12 2.18 -6.18; Al -2.10 3.02 6.13; Al 2.10 3.02 6.13; Ru -2.10 -2.99 -6.17; Ru 2.11 -2.99 -6.17; Ru -6.32 0.45 -3.74; Ru 6.33 0.45 -3.74; Ru -6.33 -1.25 3.67; Ru 6.34 -1.25 3.67; Ru 0.00 0.43 -7.42; Ru 0.00 -1.29 7.35; Al 0.00 1.29 7.36; Al 0.00 -2.18 -7.45; Al 0.00 3.00 -7.42; Ru 0.00 3.86 7.36; Al 0.00 -3.89 7.38; Ru 4.22 0.43 -7.41; Ru -4.22 0.43 -7.41; Al -4.22 1.28 7.38; Al 4.22 1.28 7.38; Ru -4.22 -1.31 7.38; Ru 4.22 -1.31 7.38; Ru 0.00 -4.75 -7.41; Al -4.21 -2.16 -7.42; Al 4.22 -2.16 -7.42; Ru -6.33 0.44 6.14; Al 2.11 -0.42 8.57; Al -2.11 -0.42 8.57; Ru 6.33 0.44 6.14; Al -6.33 -0.41 -6.17; Al 6.33 -0.41 -6.17; Al 2.11 1.31 -8.60; Al -2.11 1.31 -8.60; Ru 2.11 -1.28 -8.61; Ru -2.11 -1.28 -8.61; Ru -2.11 2.17 8.57; Ru 2.11 2.17 8.57; Ru -2.11 -3.00 8.57; Ru 2.11 -3.00 8.57; Al -2.11 -3.86 -8.59; Al 2.11 -3.86 -8.59; Ru 0.00 0.43 9.80; Al 0.00 -0.47 -9.83; Al 0.00 -2.16 9.80; Ru 0.00 2.11 -9.89; Al 0.00 3.00 9.81; Ru 0.00 -3.06 -9.89; Al 6.33 -0.41 8.57; Al -6.33 -0.41 8.57; Ru 4.22 0.42 9.81; Ru -4.22 0.42 9.81; Al 4.22 -0.47 -9.82; Al -4.22 -0.46 -9.82; Ru -6.32 -1.28 -8.60; Ru 6.33 -1.28 -8.60; Al 0.00 4.70 -9.82; Ru 0.00 -4.74 9.81; Al -4.22 -2.17 9.82; Al 4.22 -2.17 9.82; Ru -4.22 2.11 -9.88; Ru 4.22 2.11 -9.88; Al 2.11 1.31 10.99; Al -2.11 1.31 10.99; Ru 2.11 -1.28 11.00; Ru -2.11 -1.28 11.00; Ru -2.11 0.40 -11.08; Ru 2.11 0.40 -11.08; Al -2.11 -2.16 -10.98; Al 2.11 -2.16 -10.98; Al -2.11 3.00 -10.98; Al 2.11 3.00 -10.98; Al 2.11 -3.86 10.99; Al -2.11 -3.86 10.99; Al 0.00 -0.47 12.21; Ru 0.00 -1.22 -12.34; Al 0.00 1.38 -12.34; Ru 0.00 2.11 12.28; Ru 0.00 -3.05 12.28; Ru -6.33 -1.28 11.00; Ru 6.33 -1.28 11.00; Ru -6.33 0.40 -11.08; Ru 6.33 0.40 -11.08; Al 0.00 -3.78 -12.34; Al -4.22 -0.47 12.22; Al 4.22 -0.47 12.22; Ru 0.00 3.95 -12.34; Al 0.00 4.70 12.22; Ru -4.22 -1.22 -12.34; Ru 4.22 -1.22 -12.34; Al -4.22 1.39 -12.34; Al 4.22 1.38 -12.34; Ru 4.22 2.11 12.28; Ru -4.22 2.11 12.28; Ru -2.11 0.40 13.47; Ru 2.11 0.40 13.47; Al -2.11 -2.16 13.37; Al 2.11 -2.16 13.37; Al -2.11 3.00 13.37; Al 2.11 3.00 13.37; Ru -6.33 0.40 13.47; Ru 6.33 0.40 13.47"}, "notes_on_the_results": {"doubts": ["In r²SCAN, at the boundary, the cell without the guest is magnetic, which may be an artefact."]}, "run_times": ["relaxations with the learned potential PET-MAD, which propose the guest's sites, 3 runs (128 to 176 atoms): 54 to 224 s each on 16 vCPUs (AMD EPYC, Intel Xeon).", "r²SCAN relaxation, 9 runs (128 to 176 atoms): 93 to 354 s each on 8 vCPUs (AMD EPYC).", "r²SCAN single point, with a search for lower electronic states, in the DFT code (128 atoms): 162 s on 16 vCPUs (AMD EPYC).", "r²SCAN single point, with a search for lower electronic states, in the DFT code, 5 runs (128 to 176 atoms): 33 to 140 s each on one H200.", "PBEsol stresses of the perfect crystal, for its lattice, in the DFT code (2 atoms): 5 s on 16 vCPUs (AMD EPYC).", "PBEsol single point, with a search for lower electronic states, in the DFT code, 4 runs (128 to 176 atoms): 22 to 23 s each on one H100.", "RPBE stresses of the perfect crystal, for its lattice, in the DFT code (2 atoms): 5 s on 16 vCPUs (AMD EPYC).", "RPBE single point, with a search for lower electronic states, in the DFT code, 4 runs (128 to 176 atoms): 18 to 82 s each on one H200.", "RPBE single point, with a search for lower electronic states, in the DFT code, 2 runs (128 to 176 atoms): 21 to 31 s each on one H100.", "r²SCAN single point, with a search for lower electronic states, in the DFT code, 2 runs (176 atoms): 106 to 119 s each on one H100.", "PBEsol single point, with a search for lower electronic states, in the DFT code, 2 runs (176 atoms): 26 to 34 s each on one H200.", "r²SCAN relaxation, 5 runs (176 atoms): 25 to 69 s each on one H200.", "r²SCAN relaxation (176 atoms): 39 s on one H100."]}